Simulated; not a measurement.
{"formula": "BaMg3Rh2", "space_group": "Cmcm", "property": "orbital make-up of the electronic states", "method": {"name": "r²SCAN, with Löwdin's projections of the states", "program": "our DFT code", "known_error": "In our tests on 61 crystals, our DFT code and VASP agreed within 0.05 eV on a centre and 1 point on a share nine times in ten, but another choice of orbitals often changes a share by 10 to 60% of itself, and typically moves a centre by 0.1 eV, or by 0.3 for an early metal's d and 0.7 for a metal's p."}, "notes": ["Our DFT code projects the states on free atoms' orbitals, made orthogonal by Löwdin's method, and our own script averages over energy, so counts and shares are approximate.", "A shell's centre is the mean energy of the middle 80% of its filled states, over all its element's atoms, and its marks are the means around their 10% and 90% points. Its count includes its share of the bonds, so a formally empty shell has one too.", "Energies are from the Fermi level, and states are counted down to −12 eV, or −17 for Ba 5p. A shell may have gaps between its marks, so its centre is a mean and needn't be a level. Weight in a distant band can pull a mark far out, and the centre too.", "Densities of states are of both spins, and are converged to about 5%, except beside narrow peaks and in dips. Those at the Fermi level are averaged over about 0.1 eV, so beside a steep edge they take in its tail.", "The empty d shell of Ba is projected on for the shares, and not for the counts.", "The d shell of Ba is wide enough to take in part of the neighbours' states, so its weight at the Fermi level can be too high.", "These states are calculated without spin–orbit coupling, which would split Ba 5p."], "caution": "Some of these results are doubtful; see the notes after them.", "values": {"filled_shells": {"Ba 5p": {"electrons_per_atom": 6.0, "centre_eV": -13.88, "lower_mark_eV": -14.3, "upper_mark_eV": -13.6}, "Rh 4d": {"electrons_per_atom": 9.0, "centre_eV": -1.76, "lower_mark_eV": -2.9, "upper_mark_eV": -0.7}}, "states_at_the_fermi_level_per_eV_per_atom": 0.35, "mean_states_per_eV_per_atom_in_ranges_from_the_fermi_level": {"−1.5 to 0 eV": 1.03, "−0.3 to 0 eV": 0.5, "0 to 0.3 eV": 0.34, "0 to 1.5 eV": 0.51}, "shares_at_the_fermi_level_percent": {"Rh 4d": 29, "Ba 5d": 24, "the rest": 47}, "states_at_the_fermi_level_per_eV_per_atom_of_its_element": {"Ba 5d": 0.49, "Rh 4d": 0.3}}, "structure": {"cell": {"a": 10.185, "b": 8.697, "c": 5.933}, "sites": [["Ba", "4c", 0, 0.1305, 0.25], ["Mg", "4c", 0, 0.5191, 0.25], ["Mg", "8g", 0.2012, 0.7641, 0.25], ["Rh", "8e", 0.2819, 0, 0]], "relaxed_in": "r²SCAN", "starting_structure": "a calculated one from the Alexandria database"}, "ground_state": {"method": "r²SCAN", "program": "our DFT code", "energy_above_hull_meV_per_atom": 76, "magnetic_order": "none"}, "notes_on_the_results": {"notes": ["Within 1.5 eV of the Fermi level the density of states, per eV and atom and averaged over about 0.1 eV, is highest (2.27) at −1.40 eV. It stays above half of that from −2.78 to −1.12 eV, which reaches beyond those 1.5 eV. Within 1.5 eV of the Fermi level it is lowest (0.31) at +0.05 eV.", "The rest of the states lies in shells that aren't named, such as most elements' outer s, or in no orbital, as between the atoms. At the Fermi level it is so large that the named shells are a poor description. Most metals' empty p shells aren't projected on, so their neighbours' counts and shares take in part of that weight."]}, "run_times": {"this_property": ["Our DFT code, r²SCAN single point with density of states, 2 runs (12 atoms, 6×6×6 k-mesh, 1,100-point k-mesh for the density of states): 31 to 33 s each on 16 vCPUs (AMD EPYC).", "Of these, the runs added for the analysis of the shells (methods run: r²SCAN) used 8.3 vCPU-minutes.", "Of these, the runs added for the analysis of the Fermi level (methods run: r²SCAN) used 8.8 vCPU-minutes.", "A calculation may also rest on runs that weren't added for it."]}}